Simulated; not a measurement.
{"formula": "Tl3PS4", "space_group": "Pnma", "property": "lattice thermal conductivity", "of": {"temperature_K": 600}, "method": {"name": "the phonons' Boltzmann equation with three-phonon, four-phonon and isotope scattering, and wave-like tunnelling between branches, on forces from r²SCAN+rVV10", "program": "The DFT code, phono3py 4.13 and FourPhonon 1.3, with our own scripts for the force constants", "known_error": "In our tests near 300 K, some in PBEsol, crystals that were too anharmonic for this method or had imaginary modes came out at 0.3 to 4 times the measured value."}, "notes": ["An element's sites are numbered in the order in which the structure lists them.", "Wavevectors q are in the reciprocal axes of the conventional cell.", "The vibrations are calculated without spin–orbit coupling, which can shift them with such heavy atoms.", "The remaining notes are on the crystal's structure and ground state.", "The gap in r²SCAN+rVV10 is typically 20 to 30% too narrow, by our tests.", "With spin–orbit coupling a gap in r²SCAN+rVV10 is usually too narrow, so it needn't be nearer the real one than the gap without."], "caution": "Some of these results are doubtful; see the notes after them.", "values": {"conductivity_W_per_m_K": null}, "structure": {"cell": {"a": 8.758, "b": 10.754, "c": 8.992}, "sites": [["Tl", "4c", 0.1172, 0.25, 0.1114], ["Tl", "8d", 0.0571, 0.5474, 0.3029], ["P", "4c", 0.2222, 0.25, 0.5284], ["S", "4c", 0.0068, 0.25, 0.4396], ["S", "4c", 0.2003, 0.25, 0.7576], ["S", "8d", 0.161, 0.5939, 0.9659]], "relaxed_in": "r²SCAN+rVV10", "starting_structure": "a measured one from the Crystallography Open Database"}, "ground_state": {"method": "r²SCAN+rVV10", "program": "dft", "energy_above_hull_meV_per_atom": 0, "magnetic_order": "none"}, "notes_on_the_results": {"notes": ["The conductivity isn't settled, since at 600 K the calculated widths of its phonons are on average 15.2% of their frequencies, counting none as over 100%, and we trust this perturbation theory only up to 8%. Without four-phonon scattering, whose calculated rates are unsure once they are so high, the mean width would be 9.2%. The fitted force constants give no imaginary phonon.", "The solution itself came to 0.25 W/(m K), as a mean over directions. That and the figures below may be far off, and count as no values. In our tests, crystals that were too anharmonic mostly came out at 0.4 to 0.9 times their measured conductivities, but CuI at 4 times. The force constants were fitted to the forces in 46 randomly displaced supercells, with Born charges found by perturbation theory with r²SCAN.", "By direction, the solution came to 0.26 W/(m K) along a, 0.26 along b and 0.22 along c.", "The heat capacity is 1.52 MJ/(m³ K). In displacements as large as classical thermal motion's, the cubic forces are 27% of the harmonic ones. The strongest bonds set that figure, which says little of a loosely held atom. Over all the modes, most of which carry little heat, the phonons' widths are on average 15.2% of their frequencies, and would be 9.2% without four-phonon scattering. Four-phonon collisions make 31% of the scattering of those that carry the heat.", "Half of the heat is carried by phonons below 16 cm⁻¹, and nine tenths below 117, in a spectrum that reaches 549 and whose widest gap runs from 268 to 406. Half is carried by free paths of over 2.5 nm, in modes that hold 0.68% of the heat capacity. Half is carried by phonons that are faster than 0.94 km/s, and half by those that live longer than 2.8 ps. These medians follow whichever modes still carry the heat, so more scattering can raise them.", "By frequency, in steps of 50 cm⁻¹ from zero, the shares of the heat are 81, 7, 4, 2, 1 and 3%, with 2% above 300. By branch, counted from the lowest at each wavevector, the first 6 carry 17, 22, 15, 1, 5 and 4%, and the other 90 together 35%.", "These are the 8 modes with the largest shares of the heat on this mesh of 175 wavevectors, each with its number of equivalent wavevectors, its frequency, speed and lifetime, and their joint share: branch 3 at q = (1/7, 0, 0), ×2, 13 cm⁻¹, 2.2 km/s, 14 ps, 8.4%; branch 2 at q = (0, 0, 1/5), ×2, 9 cm⁻¹, 1.2 km/s, 16 ps, 4.4%; branch 3 at q = (0, 1/5, 0), ×2, 14 cm⁻¹, 2.0 km/s, 6.9 ps, 4.0%; branch 1 at q = (1/7, 0, 0), ×2, 6 cm⁻¹, 1.1 km/s, 26 ps, 3.9%; branch 2 at q = (1/7, 0, 1/5), ×4, 11 cm⁻¹, 1.2 km/s, 8.2 ps, 3.2%; branch 1 at q = (1/7, 1/5, 1/5), ×8, 11 cm⁻¹, 0.94 km/s, 4.7 ps, 2.0%; branch 1 at q = (1/7, 1/5, 0), ×4, 8 cm⁻¹, 1.1 km/s, 6.2 ps, 1.8%; branch 2 at q = (0, 1/5, 1/5), ×4, 11 cm⁻¹, 1.2 km/s, 4.4 ps, 1.8%. The modes nearest Γ also stand for the longer waves that the mesh misses, so their shares, and those of the lowest frequencies, depend on the mesh. The four-phonon rates are sampled at random, so the lifetime and share of a mode that is scattered mostly that way can be far off.", "It would be 21% higher without four-phonon scattering, the same with one isotope of each element, and the same by relaxation times, which treat every collision as resisting the flow. Tunnelling between modes gives 72% of it, or 0.18 W/(m K), which is left out of the shares of the heat above. Our own correction for the longest sound waves, which phono3py's mesh samples poorly, gives 4% of the conductivity. In grains of 100 nm, whose walls scatter every phonon, it is 0.24 W/(m K), or 96% as much. That includes 0.18 W/(m K) of tunnelling, which was calculated again with the walls' scattering added to the modes' widths. Of the heat in those grains, tunnelling aside, half is carried below 18 cm⁻¹ and nine tenths below 122, and the lowest three branches carry 51%. With tunnelling, the conductivity within such a grain is 0.25 W/(m K) along a, 0.26 along b and 0.22 along c. Tunnelling isn't calculated again for the mean values without four-phonon scattering and with one isotope of each element, but is held at 0.18 W/(m K).", "By the fitted force constants, the lowest optical mode at Γ is 18 cm⁻¹, moving the atoms mostly along b, with 89% of its kinetic energy on Tl (64% on Tl1 and 26% on Tl2); and the lowest mode of the waves that double the cell, at q = (0, 1/2, 0), is 13 cm⁻¹, with 79% of its kinetic energy on Tl (51% on Tl2 and 28% on Tl1) and 17% on S. Under 40 cm⁻¹ the fit can be off by tens of cm⁻¹, and can hide a weak instability. A mode can be low because its atoms are heavy, so these shares needn't show which atom is held most loosely.", "At 600 K its phonons are strongly damped. Heat then also shifts their frequencies, which is left out, and can change the value by a third or more.", "A separate calculation of its harmonic spectrum, by frozen waves, found no imaginary mode at its own wavevectors.", "The remaining notes are on the crystal's structure and ground state.", "The ground state's band edges weren't searched for again with spin–orbit coupling, so its gap with that may be too wide."]}, "run_times": {"this_property": ["Drawing of randomly displaced supercells: 3 s on 4 vCPUs (Intel Xeon).", "r²SCAN+rVV10 single point, 50 runs: from 14 s (128 atoms, 2 k-points) to 2.8 min (160 atoms, 2×2×2 k-mesh) on 16 vCPUs, summing to 40 min.", "r²SCAN DFPT permittivity and Born charges with their ground state (32 atoms, 3×3×3 k-mesh, further k-points of its own for the field's response): 34 s on 16 vCPUs (AMD EPYC).", "phono3py and FourPhonon, phonon Boltzmann transport with three-phonon scattering and randomly sampled four-phonon processes, after a fit of force constants to given forces (32 atoms, 175 three-phonon q-points): 4.7 min on 16 vCPUs (AMD EPYC).", "Together these used 12 vCPU-hours."]}}